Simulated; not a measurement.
{"material": "amorphous In₀.₈Ti₀.₂O₁.₆ on GaN", "family": "amorphous insulators on GaN and silicon carbide", "design": {"channel": "GaN", "host": "In", "guest": "Ti", "share": 0.2, "nitrogen": 0}, "what": "one cell of amorphous In₀.₈Ti₀.₂O₁.₆", "formula": "In36Ti9O72", "method": "Quenched from the melt with the learned potential PET-MAD, which also gave the vibrations, and relaxed with its cell in r²SCAN (our DFT code). The gap with vibrations is from one snapshot, so its difference from the gap at rest is noisy. A gap is at Γ. It passes over one filled level for every 20 anions, and up to as many empty ones that are spread over fewer than ten atoms. The optical permittivity is from r²SCAN in VASP.", "check_against_measurements": {"summary": "Barriers for holes were compared with 18 photoemission values from three groups, mostly of simple oxides on GaN. A change of insulator within one group's values was 0.63 eV off, against 1.03 eV for predicting no change, but among the metal oxides alone it was hardly better than predicting no change. Barriers for electrons failed the same check (1.6 eV off, no better than no change), and oxynitrides, the interface's own dipole and the other properties are unchecked.", "properties": {"barrier for holes": {"bar": "missed, with an error in a change of 0.63 eV, where 0.5 was allowed and predicting no change gives 1.03", "least_change_taken_as_resolved": "0.65 eV"}}, "failed": {"barrier for electrons": "an error in a change of 1.63 eV, against a bar of 0.50 and 1.60 for predicting no change"}}, "known_limit": "Against 12 measured cases on GaN and SiC, ten of this method's conduction edges were within about 0.8 eV, as often high as low. MgO's was about 3 eV too low, and that of an oxide of Al and Ti 1.5 eV too high. So a change in the barrier for electrons between insulators was no better than predicting none.", "caveats": ["By our own rule, a cell is partly crystallised if its cations' strongest Bragg peak is over half a perfect crystal's. Glassy ones have 0.15 to 0.4 of it, and some lie between.", "The hybrid's gaps of these glasses can miss those of real films by about 2 eV either way. Silica's is 9.9 eV against a measured 8.9 (Afanas'ev and Stesmans, 2000), and MgO's barriers on GaN are 2.3 eV for holes and 0.1 for electrons, against a measured 1.2 and 2.8 (Supardan and colleagues, 2019)."], "quench_ps": 13.8, "partly_crystallised": false, "density_g_cm3": 5.919, "optical_permittivity_zz": 4.263, "gap_ev": {"r2scan": 2.019, "hse06": 3.002, "dielectric_dependent_pbe0": 3.59, "dielectric_dependent_pbe0_with_vibrations": 3.387}, "cations": {"In": {"anions_around": 5.389, "median_bond_angstrom": 2.148}, "Ti": {"anions_around": 5.556, "median_bond_angstrom": 1.937}}, "largest_force_left_ev_angstrom": 0.019, "structure_from_learned_potential": {"lattice_angstrom": [[11.735, 0.0, 0.0], [0.0, 11.735, 0.0], [0.0, 0.0, 11.735]], "sites_fractional": [["O", 0.745, 0.374, 0.0443], ["In", 0.7278, 0.2799, 0.189], ["O", 0.9131, 0.55, 0.7183], ["O", 0.2693, 0.5869, 0.4539], ["In", 0.302, 0.8034, 0.5], ["O", 0.5466, 0.2248, 0.2], ["In", 0.3185, 0.7063, 0.7715], ["O", 0.8617, 0.7506, 0.546], ["O", 0.8255, 0.0359, 0.4134], ["In", 0.0821, 0.9569, 0.2776], ["O", 0.3588, 0.6071, 0.2112], ["O", 0.7859, 0.1147, 0.6286], ["O", 0.8368, 0.7787, 0.9221], ["O", 0.0276, 0.118, 0.2194], ["O", 0.3159, 0.157, 0.7949], ["O", 0.6227, 0.9957, 0.2666], ["O", 0.8354, 0.6374, 0.1143], ["O", 0.9529, 0.9301, 0.007], ["In", 0.8324, 0.2029, 0.4712], ["In", 0.1272, 0.2428, 0.5264], ["O", 0.1108, 0.3403, 0.3802], ["O", 0.1167, 0.1156, 0.6509], ["O", 0.4958, 0.2377, 0.6633], ["O", 0.4125, 0.7537, 0.6312], ["O", 0.1784, 0.9337, 0.1169], ["In", 0.6007, 0.6215, 0.8021], ["Ti", 0.4159, 0.6045, 0.0559], ["O", 0.4873, 0.0783, 0.4561], ["In", 0.1033, 0.6745, 0.396], ["In", 0.4422, 0.8452, 0.9746], ["O", 0.0822, 0.299, 0.8285], ["In", 0.5612, 0.9069, 0.3998], ["O", 0.5122, 0.4817, 0.0745], ["In", 0.6078, 0.1233, 0.5851], ["In", 0.6864, 0.5398, 0.0953], ["O", 0.0202, 0.5657, 0.2921], ["O", 0.0141, 0.5152, 0.951], ["In", 0.4044, 0.419, 0.8247], ["O", 0.3963, 0.9365, 0.128], ["Ti", 0.1077, 0.9694, 0.5838], ["O", 0.1451, 0.3868, 0.6333], ["O", 0.8105, 0.5299, 0.4434], ["O", 0.5015, 0.0216, 0.7111], ["In", 0.5522, 0.8537, 0.6792], ["O", 0.797, 0.9648, 0.8007], ["In", 0.892, 0.6175, 0.8798], ["O", 0.9311, 0.8689, 0.236], ["In", 0.5184, 0.3969, 0.5865], ["O", 0.0647, 0.3767, 0.1278], ["In", 0.7018, 0.8971, 0.9338], ["In", 0.1421, 0.131, 0.8316], ["O", 0.799, 0.1265, 0.1292], ["O", 0.6618, 0.4527, 0.256], ["O", 0.9523, 0.3069, 0.5482], ["O", 0.6763, 0.1642, 0.8581], ["In", 0.429, 0.3202, 0.0842], ["In", 0.9649, 0.4412, 0.4112], ["O", 0.0716, 0.0172, 0.4461], ["O", 0.5713, 0.7972, 0.8491], ["O", 0.6582, 0.7033, 0.6558], ["O", 0.1567, 0.1545, 0.0227], ["O", 0.671, 0.2905, 0.4934], ["In", 0.8284, 0.9292, 0.5597], ["Ti", 0.9503, 0.9041, 0.839], ["O", 0.3214, 0.3372, 0.232], ["O", 0.5078, 0.3046, 0.9185], ["O", 0.4247, 0.6005, 0.8725], ["Ti", 0.7234, 0.6624, 0.5128], ["O", 0.0559, 0.5602, 0.524], ["O", 0.5777, 0.4496, 0.7535], ["In", 0.9731, 0.3839, 0.7158], ["In", 0.9667, 0.105, 0.0523], ["In", 0.5357, 0.0577, 0.1312], ["O", 0.3935, 0.142, 0.0379], ["O", 0.0374, 0.7272, 0.0695], ["O", 0.9715, 0.9302, 0.6652], ["O", 0.3615, 0.4669, 0.657], ["O", 0.1227, 0.7907, 0.5439], ["O", 0.6116, 0.5298, 0.5021], ["In", 0.152, 0.8251, 0.9712], ["In", 0.1444, 0.2591, 0.2309], ["In", 0.4867, 0.1351, 0.8553], ["Ti", 0.8893, 0.7962, 0.0924], ["O", 0.5542, 0.9943, 0.9658], ["O", 0.5277, 0.7058, 0.0644], ["O", 0.3052, 0.4202, 0.976], ["Ti", 0.6907, 0.4314, 0.4057], ["O", 0.8245, 0.3047, 0.7755], ["O", 0.4132, 0.8216, 0.3671], ["O", 0.1029, 0.9572, 0.8508], ["O", 0.7206, 0.5525, 0.9105], ["O", 0.2962, 0.7261, 0.0438], ["O", 0.7466, 0.8743, 0.1039], ["O", 0.2727, 0.1174, 0.2482], ["In", 0.0005, 0.5528, 0.1224], ["In", 0.7965, 0.9882, 0.243], ["In", 0.1334, 0.3816, 0.9678], ["In", 0.6848, 0.3586, 0.8769], ["O", 0.4684, 0.3762, 0.4133], ["O", 0.6488, 0.9391, 0.5557], ["O", 0.2687, 0.956, 0.5867], ["O", 0.3049, 0.8529, 0.8628], ["O", 0.2947, 0.2099, 0.493], ["O", 0.1851, 0.8121, 0.3242], ["O", 0.8312, 0.3218, 0.3348], ["In", 0.0047, 0.6898, 0.6453], ["In", 0.3577, 0.4852, 0.3335], ["O", 0.0159, 0.7569, 0.8136], ["O", 0.9409, 0.1189, 0.8754], ["In", 0.4118, 0.2119, 0.3562], ["Ti", 0.2677, 0.0654, 0.1045], ["In", 0.3553, 0.1088, 0.6249], ["In", 0.3227, 0.7917, 0.2137], ["Ti", 0.2175, 0.5139, 0.5975], ["Ti", 0.8097, 0.1414, 0.7895], ["O", 0.1848, 0.616, 0.7089], ["O", 0.665, 0.7545, 0.4137]]}, "structure_after_r2scan": {"lattice_angstrom": [[11.781, 0.007, -0.203], [0.007, 11.455, -0.104], [-0.203, -0.104, 11.888]], "sites_fractional": [["O", 0.7455, 0.3828, 0.0482], ["In", 0.7257, 0.2865, 0.1881], ["O", 0.916, 0.55, 0.7153], ["O", 0.2654, 0.591, 0.4508], ["In", 0.3048, 0.7946, 0.4943], ["O", 0.5512, 0.2237, 0.1991], ["In", 0.3176, 0.7019, 0.7698], ["O", 0.8605, 0.7534, 0.5614], ["O", 0.8231, 0.0278, 0.4198], ["In", 0.0889, 0.9606, 0.2813], ["O", 0.3511, 0.6056, 0.203], ["O", 0.7796, 0.119, 0.6305], ["O", 0.8434, 0.7819, 0.9176], ["O", 0.0362, 0.121, 0.2192], ["O", 0.3245, 0.1949, 0.8037], ["O", 0.628, 0.9781, 0.2623], ["O", 0.8316, 0.6437, 0.1112], ["O", 0.9617, 0.9331, 0.0063], ["In", 0.8221, 0.2004, 0.4729], ["In", 0.1214, 0.2287, 0.5147], ["O", 0.1067, 0.3407, 0.3791], ["O", 0.1458, 0.1153, 0.657], ["O", 0.4869, 0.2419, 0.6546], ["O", 0.4099, 0.7446, 0.6317], ["O", 0.1845, 0.9239, 0.1226], ["In", 0.5918, 0.6166, 0.7986], ["Ti", 0.4056, 0.5903, 0.0439], ["O", 0.4956, 0.078, 0.4429], ["In", 0.095, 0.675, 0.3942], ["In", 0.4474, 0.8373, 0.9752], ["O", 0.0878, 0.3059, 0.8295], ["In", 0.563, 0.9048, 0.399], ["O", 0.5084, 0.4772, 0.0865], ["In", 0.5992, 0.125, 0.5854], ["In", 0.6766, 0.5527, 0.0948], ["O", 0.0031, 0.5659, 0.2925], ["O", 0.0065, 0.5157, 0.9516], ["In", 0.3961, 0.3905, 0.8148], ["O", 0.4005, 0.9291, 0.1262], ["Ti", 0.1125, 0.9664, 0.5821], ["O", 0.144, 0.3789, 0.6277], ["O", 0.8068, 0.5276, 0.4559], ["O", 0.49, 0.0246, 0.7146], ["In", 0.5455, 0.8535, 0.6796], ["O", 0.8007, 0.963, 0.7927], ["In", 0.885, 0.6152, 0.8737], ["O", 0.9375, 0.8717, 0.2356], ["In", 0.5147, 0.4034, 0.583], ["O", 0.0668, 0.3791, 0.1248], ["In", 0.7067, 0.8993, 0.9262], ["In", 0.1514, 0.1386, 0.837], ["O", 0.8056, 0.131, 0.1354], ["O", 0.6654, 0.4628, 0.2582], ["O", 0.9521, 0.2979, 0.5476], ["O", 0.6784, 0.1629, 0.856], ["In", 0.4291, 0.315, 0.086], ["In", 0.9588, 0.4378, 0.4111], ["O", 0.078, 0.034, 0.4492], ["O", 0.5704, 0.7969, 0.8475], ["O", 0.6557, 0.7022, 0.6598], ["O", 0.1597, 0.1547, 0.0264], ["O", 0.6654, 0.2923, 0.4943], ["In", 0.8227, 0.933, 0.5752], ["Ti", 0.9568, 0.9125, 0.8406], ["O", 0.3207, 0.3376, 0.2303], ["O", 0.513, 0.3028, 0.925], ["O", 0.4214, 0.5897, 0.8677], ["Ti", 0.7236, 0.6635, 0.5212], ["O", 0.0541, 0.5591, 0.521], ["O", 0.5738, 0.4409, 0.752], ["In", 0.9763, 0.3807, 0.7114], ["In", 0.9678, 0.1112, 0.0548], ["In", 0.5385, 0.0518, 0.1351], ["O", 0.3932, 0.1353, 0.0374], ["O", 0.0393, 0.7253, 0.0708], ["O", 0.9796, 0.9458, 0.667], ["O", 0.3575, 0.4651, 0.6536], ["O", 0.1175, 0.795, 0.5417], ["O", 0.606, 0.5355, 0.501], ["In", 0.1526, 0.8195, 0.9684], ["In", 0.1502, 0.2645, 0.2304], ["In", 0.4909, 0.1296, 0.864], ["Ti", 0.8953, 0.7994, 0.0899], ["O", 0.5594, 0.9926, 0.9695], ["O", 0.5281, 0.6914, 0.057], ["O", 0.3095, 0.4261, 0.9762], ["Ti", 0.6841, 0.4342, 0.4067], ["O", 0.8273, 0.3099, 0.7797], ["O", 0.4143, 0.8156, 0.3648], ["O", 0.1104, 0.9648, 0.8581], ["O", 0.7164, 0.5546, 0.9086], ["O", 0.2949, 0.7171, 0.0358], ["O", 0.7558, 0.8825, 0.0949], ["O", 0.2785, 0.1125, 0.2479], ["In", 0.9899, 0.5509, 0.1226], ["In", 0.8001, 0.9884, 0.246], ["In", 0.1362, 0.3934, 0.9702], ["In", 0.6852, 0.3612, 0.8805], ["O", 0.4678, 0.3797, 0.4098], ["O", 0.6417, 0.9397, 0.5629], ["O", 0.2739, 0.9516, 0.5829], ["O", 0.3078, 0.8524, 0.8635], ["O", 0.2927, 0.2084, 0.489], ["O", 0.186, 0.8104, 0.3275], ["O", 0.824, 0.32, 0.3395], ["In", 0.0097, 0.6898, 0.6482], ["In", 0.3601, 0.493, 0.3301], ["O", 0.0249, 0.7633, 0.8162], ["O", 0.9413, 0.1196, 0.8776], ["In", 0.4083, 0.2105, 0.358], ["Ti", 0.2701, 0.0601, 0.1054], ["In", 0.3429, 0.1187, 0.6336], ["In", 0.318, 0.7892, 0.2104], ["Ti", 0.2134, 0.5081, 0.5916], ["Ti", 0.8105, 0.1461, 0.7892], ["O", 0.1809, 0.6132, 0.704], ["O", 0.6695, 0.7549, 0.418]]}, "run_times": ["r²SCAN and HSE06 on the channel's crystal in our DFT code (4 atoms): 11 s on 16 vCPUs (Intel Xeon).", "melt, quench and vibrations of the glass with PET-MAD, 6 runs (117 atoms): 2,919 to 3,316 s each on 4 vCPUs (AMD EPYC).", "r²SCAN relaxation of the glass in our DFT code, 6 runs (117 atoms): 172 to 987 s each on 16 vCPUs (AMD EPYC, Intel Xeon).", "levels of the glass in our DFT code, once with HSE06 and twice with dielectric-dependent PBE0, 6 runs (117 atoms): 412 to 1,124 s each on 16 vCPUs (AMD EPYC, Intel Xeon).", "melt and quench of the insulator on the channel with PET-MAD, 10 runs (294 atoms): 787 to 2,354 s each on 16 vCPUs (AMD EPYC, Intel Xeon).", "r²SCAN relaxation of the stack in our DFT code, 10 runs (384 atoms): 371 to 877 s each on 16 vCPUs (AMD EPYC, Intel Xeon)."]}